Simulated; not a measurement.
{"formula": "Na2TaNbTe4", "space_group": "P-6m2", "property": "band gap", "method": {"name": "HSE06, without phonons or spin–orbit coupling, but for the values that name the coupling", "program": "dft", "known_error": "In our tests on 27 semiconductors to which it gave under 1 eV, HSE06 missed the measured gap by 0.2 eV on average."}, "notes": ["HSE06's band edges were sought on its k-mesh, at points where the ground state's bands lie at or near their edges, and where its own levels pointed to a narrower gap. So a place that symmetry doesn't fix is usually taken from those bands, and is only rough.", "The change that spin–orbit coupling makes to the gap is from HSE06 made self-consistent with it.", "In our tests on 16 gaps under 4 eV, HSE06 with the coupling was 0.2 eV narrower than measured on average, and it can be 1 eV narrower in an ionic crystal.", "Coordinates of k are in the reciprocal axes of the conventional cell."], "values": {"band_gap_eV": 0.75, "gap_type": "indirect", "valence_top_at": "H", "conduction_bottom_at": "near k = (0.18, 0.17, 0)", "least_direct_gap_eV": 1.0, "least_direct_gap_at": "H", "band_gap_with_spin_orbit_eV": 0.49, "least_direct_gap_with_spin_orbit_eV": 0.72}, "structure": {"cell": {"a": 3.789, "c": 16.037}, "sites": [["Na", "2g", 0, 0, 0.2497], ["Ta", "1a", 0, 0, 0], ["Nb", "1b", 0, 0, 0.5], ["Te", "2h", "1/3", "2/3", 0.1094], ["Te", "2i", "2/3", "1/3", 0.3899]], "relaxed_in": "r²SCAN+rVV10", "starting_structure": "a calculated one from the Open Quantum Materials Database"}, "ground_state": {"method": "r²SCAN+rVV10", "program": "dft", "energy_above_hull_meV_per_atom": 26, "band_gap_eV": 0.58, "band_gap_with_spin_orbit_eV": 0.37, "magnetic_order": "none"}, "run_times": {"this_property": ["HSE06 single point with band energies, 2 runs (8 atoms): 18 s (25 k-points, bands at 2 k-points) and 87 s (98 k-points, bands at 4 k-points) on 16 vCPUs (Intel Xeon).", "HSE06 single point (8 atoms, 98 k-points): 31 s on 16 vCPUs (Intel Xeon).", "HSE06+SOC single point with band energies (8 atoms, 25 k-points, bands at 2 k-points): 1.7 min on 16 vCPUs (Intel Xeon).", "Together these used 63 vCPU-minutes."]}}